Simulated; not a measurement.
{"title": "On amorphous SiO₂ with 4.1 F per nm², AlCl(CH₃)₂ hands one CH₃ to one Si atom, and leaves with one of the surface's halogen atoms", "sort": "barrier of a ligand exchange", "process": "A model of a step in thermal atomic layer etching. Materials and reagents are varied systematically, so this pair needn't be a known or workable etch.", "equation": "F* + AlCl(CH₃)₂ → CH₃* + AlFCl(CH₃)", "notation": "A star marks what is bound to the surface. Each gas is the one written molecule, though some would condense or form dimers, as those of Al and Ga do strongly.", "surface": "amorphous SiO₂ with 4.1 F per nm². The reacting atom is one of the top Si atoms, chosen for its bonds to F. It starts with 3 O and 1 F as neighbours, of which 1 F is terminal. Only paths that hand the ligand to that atom were searched.", "series": [{"series": "On fluorides and fluorinated surfaces, AlCl(CH₃)₂ hands one CH₃ to a metal atom, and leaves with one of the surface's halogen atoms", "what_changes": "the surface", "here": "amorphous SiO₂ with 4.1 F per nm²"}, {"series": "On amorphous SiO₂ with 4.1 F per nm², a reagent hands one CH₃ to one Si atom, and leaves with one of the surface's halogen atoms", "what_changes": "the reagent", "here": "AlCl(CH₃)₂"}], "method": {"slab": "The slab was cut from a glass that the learned potential PET-MAD-S 1.6 quenched from the melt, and that r²SCAN+rVV10 relaxed to zero stress. Its lower part is held, and the cut bonds there are capped with H or OH. That potential chose which silanols to condense, and annealed the top, and r²SCAN+rVV10 then chose among several forms. F took the place of every silanol's OH, and one Si bears two. A search with that potential then led to a lower form of its top, which DFT confirmed and relaxed. For this record DFT relaxed all but the 43 held atoms of the slab's 95 (Si₂₉H₆O₅₄F₆), in a periodic cell of 12.05 by 12.04 Å at 91° (1.45 nm²) that is 27.5 Å high.", "dft": "Plane-wave PAW DFT, with a cutoff of 570 eV (around which the plane waves fade out), the Γ point alone, Gaussian smearing of 0.02 eV and a dipole correction. Each gas is one molecule in a box, at the same cutoff. Structures were converged on r²SCAN+rVV10's own forces, to 0.03 eV/Å unless a doubt says otherwise, by our optimiser, in which a learned potential only chooses the next point. Each energy is then a single point with a search for lower electronic states, magnetic ones included. The values in HSE06-D3(BJ), rev-vdW-DF2, RPBE and ωB97M-V are such single points on r²SCAN+rVV10's structures, and not those methods' own minima or saddles. RPBE has no dispersion term, so can put a state that dispersion binds, as it does a large adsorbed molecule, far too high.", "search": "Paths were searched with the potential PET-MAD (PET-MAD-S 1.6, learned from r²SCAN without spin), with D3(BJ) added. From 2 choices of reacting atoms it relaxed 224 poses with the bonds half made, tried to climb from 39 of them to saddles, and drove the bonds from 20 other starts, and found 43 paths, repeats included. 6 of the lowest paths were then tried in DFT. The record gives one that runs downhill from the gas if there is one, and otherwise the lowest, preferring those without side reactions. Each saddle has a negative curvature in DFT, and was followed down on both sides. A lower path, or another reaction altogether, may exist. Any barrier between the gas and the path's start wasn't searched for in DFT. Where a path's products lie above its saddle, it was ranked mostly by their energy in the potential. The potential also searched for deeper bound states, from about 30 starts in which the ligand had already passed. By the potential, none was deep enough for its rise to the products to exceed the path's largest.", "clusters": "A value “on a cluster” is the slab's in ωB97M-V, plus the named method's less ωB97M-V's on C2H11AlClFO3Si2, which is cut from each structure around the reacting atoms, with H on its 5 cut bonds. A gas is its own cluster. Those runs are the DFT code's, all-electron and scalar-relativistic, with the functionals in x2c-TZVPPall with added diffuse functions, and with no counterpoise correction. CCSD(T) is on restricted Hartree–Fock orbitals, with a frozen core and frozen natural orbitals, in x2c-TZVPPall, and MP2 adds the step to x2c-QZVPPall with diffuse functions, without extrapolating. Whatever the cluster leaves out, such as most of a molecule's binding by dispersion, stays the hybrid's. As a test of the cut, the change from r²SCAN+rVV10 to ωB97M-V in the barrier differs by 0.01 eV between cluster and slab, or 0% of that value.", "zero_point_terms": "They are harmonic, from the vibrations of 15 atoms at and around the reacting bonds, with all the others held.", "warnings": "The optimiser's points go through the program's interface for dynamics, which can warn of a trajectory's energy whenever the search jumps to an unrelated structure. A real change of electronic state at a given structure shows against its single point, and is then listed as a doubt."}, "known_errors": ["This sort missed our check against the temperatures at which chlorosilanes begin to exchange Cl for F on fluoride powders, which tests only an order. Over 14 cases, the path's highest point over the free reagent in r²SCAN+rVV10 put 16 of 22 like pairs (73%) in the measured order, where the mark was 75% and chance gives 50%. No other reagent or sort of surface was tested. Si(CH₃)₄, which doesn't react, lay above SiCl₄ on 5 of the 5 fluorides that have both values, where the mark was 5 of 6. No single step's measured barrier was found.", "A search with twice the effort and another seed led DFT to a highest saddle or a product over 0.1 eV lower in 8 of 28 repeated cases (by up to 1.19 eV), and to another sort of outcome in 3. On bare oxides alone, it found a lower one in 4 of 7. A finer k-mesh changed 14 cases' energies by 0.003 eV on average (0.4% of their mean size), and by at most 0.01.", "Molecules and crystals passed our check of the changes between like cases, against measured or tabulated enthalpies, which include the vibrations that these energies lack. r²SCAN+rVV10's mean errors, with their shares of the enthalpies' mean size, were 0.17 eV (5%) for 19 sublimations of halides, 0.10 eV (9%) for 13 gaseous dimers and adducts, 0.31 eV (33%) for 9 gas reactions that each exchange two to four F for Cl (half of it from InF₃ alone) and 0.33 eV (35%) for 4 reactions that form gaseous acetylacetonates. In the first two groups its values mostly lie above the enthalpies. On r²SCAN+rVV10's structures the four shares were 4, 8, 50 and 52% in HSE06-D3(BJ); 11, 10, 39 and 46% in rev-vdW-DF2; 43, 42, 41 and 53% in RPBE; 4, 5, 35 and 24% in ωB97M-V.", "Energies are electronic ones, extrapolated to no smearing, with no zero-point, thermal or entropy terms and no spin–orbit coupling. They hold for this slab and coverage, and the slab's size wasn't varied for this case."], "reacting_bonds": {"site_and_mechanism": "Al goes to a terminal F of the same Si atom", "bonds_to_form": ["C98–Si75", "Al96–F90"], "bonds_to_break": ["Al96–C98"], "bonds_free_to_break_or_stay": ["F90–Si75"]}, "outcome": "One saddle was found on the path.", "values": [{"quantity": "barrier", "definition": "The energy of the saddle less that of the adsorbed complex. The path itself starts 0.21 eV above the latter, and no barrier between those two was calculated.", "eV": {"r²SCAN+rVV10": 1.25, "CCSD(T) on a cluster": 1.39, "HSE06-D3(BJ)": 1.3, "rev-vdW-DF2": 1.23, "RPBE": 1.18, "ωB97M-V": 1.33}, "agreement": "The slab's 4 methods with dispersion span 0.10 eV, or 8% of r²SCAN+rVV10's value.", "zero_point_term_to_add_eV": {"r²SCAN+rVV10": 0.02}}, {"quantity": "saddle's energy from the gas", "definition": "The energy of the saddle less that of the reactants apart. It's negative where the saddle lies below the gas's level.", "eV": {"r²SCAN+rVV10": 0.45, "CCSD(T) on a cluster": 0.62, "HSE06-D3(BJ)": 0.48, "rev-vdW-DF2": 0.58, "RPBE": 1.32, "ωB97M-V": 0.51}, "agreement": "The slab's 4 methods with dispersion agree on the sign, and span 0.13 eV, or 29% of r²SCAN+rVV10's value. RPBE, without dispersion, has the same sign as r²SCAN+rVV10.", "zero_point_term_to_add_eV": {"r²SCAN+rVV10": 0.05}}, {"quantity": "reverse barrier", "definition": "The energy of the saddle less that of the path's end.", "eV": {"r²SCAN+rVV10": 1.79, "CCSD(T) on a cluster": 1.88, "HSE06-D3(BJ)": 1.73, "rev-vdW-DF2": 1.74, "RPBE": 1.64, "ωB97M-V": 1.85}, "agreement": "The slab's 4 methods with dispersion span 0.12 eV, or 7% of r²SCAN+rVV10's value.", "zero_point_term_to_add_eV": {"r²SCAN+rVV10": -0.01}}, {"quantity": "largest rise", "definition": "Each method's own largest rise from one state to a later one, between the reactants and the products, among the states that it calculated. In r²SCAN+rVV10 it's from the adsorbed complex to the saddle.", "eV": {"r²SCAN+rVV10": 1.25, "CCSD(T) on a cluster": 1.39, "HSE06-D3(BJ)": 1.3, "rev-vdW-DF2": 1.23, "RPBE": 1.32, "ωB97M-V": 1.33}, "agreement": "The slab's 4 methods with dispersion span 0.10 eV, or 8% of r²SCAN+rVV10's value.", "zero_point_term_to_add_eV": {"r²SCAN+rVV10": 0.02}}, {"quantity": "adsorption energy", "definition": "The energy of the adsorbed complex less that of the reactants apart. It's negative where the gas binds. That state is a chemically bound adduct, with Al96–F90 formed. Only places near the reacting sites were searched.", "eV": {"r²SCAN+rVV10": -0.8, "CCSD(T) on a cluster": -0.77, "HSE06-D3(BJ)": -0.83, "rev-vdW-DF2": -0.65, "RPBE": 0.14, "ωB97M-V": -0.82}, "agreement": "The slab's 4 methods with dispersion agree on the sign, and span 0.18 eV, or 22% of r²SCAN+rVV10's value. RPBE, without dispersion, has the opposite sign to r²SCAN+rVV10.", "zero_point_term_to_add_eV": {"r²SCAN+rVV10": 0.03}}, {"quantity": "reaction energy", "definition": "The energy of the products apart less that of the reactants apart. It's negative where the step releases energy. The surface after was relaxed from this path's end, and may not be in its lowest form.", "eV": {"r²SCAN+rVV10": -0.54, "CCSD(T) on a cluster": -0.55, "HSE06-D3(BJ)": -0.55, "rev-vdW-DF2": -0.6, "RPBE": -0.55, "ωB97M-V": -0.56}, "agreement": "The slab's 4 methods with dispersion agree on the sign, and span 0.06 eV, or 11% of r²SCAN+rVV10's value. RPBE, without dispersion, has the same sign as r²SCAN+rVV10.", "zero_point_term_to_add_eV": {"r²SCAN+rVV10": 0.03}}, {"quantity": "reaction energy before anything leaves", "definition": "The energy of the path's end less that of the reactants apart.", "eV": {"r²SCAN+rVV10": -1.34, "CCSD(T) on a cluster": -1.26, "HSE06-D3(BJ)": -1.26, "rev-vdW-DF2": -1.16, "RPBE": -0.32, "ωB97M-V": -1.34}, "agreement": "The slab's 4 methods with dispersion agree on the sign, and span 0.18 eV, or 13% of r²SCAN+rVV10's value. RPBE, without dispersion, has the same sign as r²SCAN+rVV10.", "zero_point_term_to_add_eV": {"r²SCAN+rVV10": 0.06}}, {"quantity": "desorption energy of what leaves", "definition": "The energy of the products apart less that of the path's end. It includes the surface's relaxation afterwards, and no barrier to it was searched for.", "eV": {"r²SCAN+rVV10": 0.8, "CCSD(T) on a cluster": 0.71, "HSE06-D3(BJ)": 0.7, "rev-vdW-DF2": 0.56, "RPBE": -0.23, "ωB97M-V": 0.78}, "agreement": "The slab's 4 methods with dispersion agree on the sign, and span 0.24 eV, or 30% of r²SCAN+rVV10's value. RPBE, without dispersion, has the opposite sign to r²SCAN+rVV10.", "zero_point_term_to_add_eV": {"r²SCAN+rVV10": -0.03}}], "rate_constants": {"about": "log₁₀ of rates in s⁻¹ over one saddle at one site, by harmonic transition-state theory. Each takes its method's energies, and r²SCAN+rVV10's quantum vibrations of the atoms that the zero-point terms cover, with those under 50 cm⁻¹ raised to that. The spread is that of the methods with dispersion. It isn't the whole error, since tunnelling, other paths, anharmonic motion and the other atoms' entropy are left out. None is given where a barrier is too low for the theory, or from a molecule that the method binds by under 3kT. They haven't been checked against measurements, and aren't rates of growth or etching.", "tables": [{"of": "From the gas over the saddle. It's for a free site and an ideal gas at 1 Torr, and holds while adsorbed molecules mostly desorb again. None is given where they would mostly fill the site.", "rates": [{"celsius": 150, "log10_per_second": {"r²SCAN+rVV10": -7.1, "CCSD(T) on a cluster": -9.1, "HSE06-D3(BJ)": -7.4, "rev-vdW-DF2": -8.6, "RPBE": -17.4, "ωB97M-V": -7.8}, "spread_in_decades": 2.0}, {"celsius": 250, "log10_per_second": {"r²SCAN+rVV10": -5.9, "CCSD(T) on a cluster": -7.5, "HSE06-D3(BJ)": -6.1, "rev-vdW-DF2": -7.1, "RPBE": -14.2, "ωB97M-V": -6.5}, "spread_in_decades": 1.6}, {"celsius": 350, "log10_per_second": {"r²SCAN+rVV10": -5.1, "CCSD(T) on a cluster": -6.4, "HSE06-D3(BJ)": -5.2, "rev-vdW-DF2": -6.1, "RPBE": -12.1, "ωB97M-V": -5.5}, "spread_in_decades": 1.3}]}, {"of": "From the adsorbed complex over the saddle. The molecule can desorb instead, so this doesn't rank gases by how readily they react.", "rates": [{"celsius": 150, "log10_per_second": {"r²SCAN+rVV10": -3.8, "CCSD(T) on a cluster": -5.5, "HSE06-D3(BJ)": -4.4, "rev-vdW-DF2": -3.6, "RPBE": null, "ωB97M-V": -4.8}, "spread_in_decades": 1.9}, {"celsius": 250, "log10_per_second": {"r²SCAN+rVV10": -1.0, "CCSD(T) on a cluster": -2.4, "HSE06-D3(BJ)": -1.5, "rev-vdW-DF2": -0.8, "RPBE": null, "ωB97M-V": -1.7}, "spread_in_decades": 1.6}, {"celsius": 350, "log10_per_second": {"r²SCAN+rVV10": 1.0, "CCSD(T) on a cluster": -0.2, "HSE06-D3(BJ)": 0.5, "rev-vdW-DF2": 1.1, "RPBE": null, "ωB97M-V": 0.3}, "spread_in_decades": 1.3}]}, {"of": "Backwards from the path's end over the saddle. The molecule can desorb instead, so this doesn't rank gases by how readily they react.", "rates": [{"celsius": 150, "log10_per_second": {"r²SCAN+rVV10": -9.3, "CCSD(T) on a cluster": -10.4, "HSE06-D3(BJ)": -8.6, "rev-vdW-DF2": -8.7, "RPBE": null, "ωB97M-V": -9.9}, "spread_in_decades": 1.8}, {"celsius": 250, "log10_per_second": {"r²SCAN+rVV10": -5.3, "CCSD(T) on a cluster": -6.1, "HSE06-D3(BJ)": -4.7, "rev-vdW-DF2": -4.7, "RPBE": null, "ωB97M-V": -5.8}, "spread_in_decades": 1.4}, {"celsius": 350, "log10_per_second": {"r²SCAN+rVV10": -2.5, "CCSD(T) on a cluster": -3.3, "HSE06-D3(BJ)": -2.0, "rev-vdW-DF2": -2.1, "RPBE": null, "ωB97M-V": -3.0}, "spread_in_decades": 1.3}]}]}, "notes": ["The bond Al96–F90 is already made at the path's start, so the reagent is chemically bound there, and any barrier to that bond's forming is unknown."], "states": {"about": "All of these are r²SCAN+rVV10's, unless a key names another method. An atom's number is its place in the cell, and a bonded neighbour is any atom within about 1.3 times the sum of the covalent radii, which at a saddle can be a mere contact. Energies count from the surface before the step, with any arriving gas far away. An imaginary wavenumber is from DFT's curvature along a direction that the optimiser's model gave, so its size is a lower limit. Stiff vibrations are the harmonic ones above 1300 cm⁻¹, of the atoms around the reacting bonds alone. A slab's gap and edges are those of the whole thin slab at its k-points, surface states and underside included, so they aren't the material's own. Where a molecule has no bound empty level, its LUMO is a state of its box. The dipole is the whole cell's, and is positive where its positive end is on top.", "in_order": [{"state": "the surface before the step", "is": "a minimum", "lengths_Å": {"F90–Si75": 1.56}, "bonded_neighbours_Å": {"Si75": "F90 1.56, O89 1.61, O80 1.61, O73 1.61", "F90": "Si75 1.56"}, "bader_charges_e": {"Si75": 3.37, "F90": -0.85}, "gap_eV": {"r²SCAN+rVV10": 6.57, "HSE06-D3(BJ)": 7.71}, "band_edges_from_the_vacuum_eV": {"r²SCAN+rVV10": {"highest_filled": -9.01, "lowest_empty": -2.44}, "HSE06-D3(BJ)": {"highest_filled": -9.99, "lowest_empty": -2.28}}, "dipole_e_Å": -1.03}, {"state": "the arriving gas", "is": "a molecule of AlC₂H₆Cl", "lengths_Å": {"Al96–C98": 1.94}, "bonded_neighbours_Å": {"Al96": "C102 1.94, C98 1.94, Cl97 2.11", "C98": "H99 1.09, H101 1.09, H100 1.09, Al96 1.94"}, "bader_charges_e": {"Al96": 2.36, "C98": -0.77}, "homo_lumo_gap_eV": {"r²SCAN+rVV10": 5.82, "HSE06-D3(BJ)": 6.49}}, {"state": "the adsorbed complex", "is": "a minimum off the path, the lowest that was found with the gas whole, which may lie at another site", "energy_eV": -0.8, "lengths_Å": {"Al96–C98": 1.93, "Al96–F90": 2.16, "Al96–Si75": 3.39}, "bonded_neighbours_Å": {"Si75": "O89 1.59, O73 1.60, O80 1.61, F90 1.61", "F90": "Si75 1.61, Al96 2.16", "Al96": "C98 1.93, C102 1.94, F90 2.16, Cl97 2.16", "C98": "H100 1.09, H101 1.09, H99 1.09, Al96 1.93"}, "bader_charges_e": {"Si75": 3.37, "F90": -0.9, "Al96": 2.4, "C98": -0.76, "sum over the atoms from the gas": 0.05}, "gap_eV": {"r²SCAN+rVV10": 4.54, "HSE06-D3(BJ)": 5.33}, "dipole_e_Å": -0.81}, {"state": "the path's start", "is": "a minimum", "energy_eV": -0.58, "lengths_Å": {"C98–Si75": 3.65, "Al96–F90": 2.19, "Al96–C98": 1.96, "F90–Si75": 1.6}}, {"state": "the saddle", "is": "a saddle", "energy_eV": 0.45, "lengths_Å": {"C98–Si75": 2.1, "Al96–F90": 1.8, "Al96–C98": 2.12, "F90–Si75": 1.8}, "angles_deg": {"Al96–C98–Si75": 82, "F90–Si75–C98": 84, "C98–Al96–F90": 83, "Si75–F90–Al96": 102}, "imaginary_wavenumber_per_cm": 37, "bonded_neighbours_Å": {"Si75": "O73 1.64, O89 1.65, O80 1.67, F90 1.80, C98 2.10", "F90": "Al96 1.80, Si75 1.80", "Al96": "F90 1.80, C102 1.92, C98 2.12, Cl97 2.09", "C98": "H100 1.09, H101 1.10, H99 1.11, Si75 2.10, Al96 2.12"}, "bader_charges_e": {"Si75": 3.3, "F90": -0.91, "Al96": 2.46, "C98": -0.88}, "gap_eV": {"r²SCAN+rVV10": 5.71, "HSE06-D3(BJ)": 6.54}, "dipole_e_Å": -0.95}, {"state": "the path's end", "is": "a minimum", "energy_eV": -1.34, "lengths_Å": {"C98–Si75": 1.82, "Al96–F90": 1.67, "Al96–C98": 3.97, "F90–Si75": 3.79}, "bonded_neighbours_Å": {"Si75": "O73 1.61, O89 1.62, O80 1.70, C98 1.82", "F90": "Al96 1.67", "Al96": "F90 1.67, C102 1.93, O80 2.07, Cl97 2.13", "C98": "H101 1.09, H99 1.09, H100 1.09, Si75 1.82"}, "bader_charges_e": {"Si75": 3.24, "F90": -0.89, "Al96": 2.48, "C98": -0.83}, "gap_eV": {"r²SCAN+rVV10": 5.14, "HSE06-D3(BJ)": 5.98}, "dipole_e_Å": -0.91, "other_bonds_since_the_reactants": "O80–Al96 formed"}, {"state": "the surface after the step", "is": "a minimum", "lengths_Å": {"C98–Si75": 1.83}, "stiff_vibrations_per_cm": [1448, 1452, 3045, 3121, 3121], "bonded_neighbours_Å": {"Si75": "O89 1.63, O80 1.63, O73 1.63, C98 1.83", "C98": "H101 1.09, H99 1.09, H100 1.09, Si75 1.83"}, "bader_charges_e": {"Si75": 3.26, "C98": -0.8}, "gap_eV": {"r²SCAN+rVV10": 6.57, "HSE06-D3(BJ)": 7.7}, "band_edges_from_the_vacuum_eV": {"r²SCAN+rVV10": {"highest_filled": -8.58, "lowest_empty": -2.01}, "HSE06-D3(BJ)": {"highest_filled": -9.54, "lowest_empty": -1.85}}, "dipole_e_Å": -0.69}, {"state": "the leaving gas", "is": "a molecule of AlCH₃ClF", "lengths_Å": {"Al96–F90": 1.64}, "stiff_vibrations_per_cm": [1443, 1445, 3030, 3100, 3125], "bonded_neighbours_Å": {"F90": "Al96 1.64", "Al96": "F90 1.64, C102 1.92, Cl97 2.09"}, "bader_charges_e": {"F90": -0.89, "Al96": 2.44}, "homo_lumo_gap_eV": {"r²SCAN+rVV10": 6.88, "HSE06-D3(BJ)": 7.4}}]}, "structures": {"about": "Positions in Å of the reacting groups and the atoms that hold them, with the vacuum along +z. The minima and saddles are r²SCAN+rVV10's. The slab is periodic in its plane, so two bonded atoms may be printed a cell apart.", "the path's start": "O73 2.79 8.60 15.14; Si75 1.74 7.45 15.48; O80 0.35 8.05 16.00; O89 1.45 6.43 14.28; F90 2.37 6.53 16.63; Al96 3.61 4.74 16.34; Cl97 4.56 4.89 18.22; C98 4.63 5.34 14.78; H99 4.84 4.48 14.13; H100 4.11 6.06 14.13; H101 5.60 5.79 15.04; C102 2.16 3.47 16.14; H103 1.60 3.60 15.20; H104 2.56 2.45 16.13; H105 1.44 3.50 16.96", "the saddle": "O73 2.88 8.55 15.24; Si75 1.93 7.26 15.54; O80 0.50 8.04 15.92; O89 1.29 6.42 14.28; F90 1.93 6.82 17.28; Al96 2.71 5.20 17.24; Cl97 4.24 5.11 18.66; C98 3.56 5.94 15.45; H99 3.51 4.84 15.32; H100 3.75 6.21 14.41; H101 4.48 6.20 15.98; C102 1.40 3.81 16.96; H103 0.70 4.06 16.16; H104 1.88 2.87 16.69; H105 0.81 3.63 17.86", "the path's end": "O73 2.69 8.55 14.96; Si75 1.71 7.41 15.54; O80 0.33 8.27 16.04; O89 1.22 6.47 14.31; F90 0.43 10.94 15.97; Al96 0.59 9.90 17.28; Cl97 2.62 9.73 17.91; C98 2.37 6.37 16.88; H99 1.71 5.52 17.05; H100 3.35 5.97 16.59; H101 2.50 6.92 17.81; C102 -0.76 9.79 18.65; H103 -1.61 10.44 18.43; H104 -1.15 8.78 18.76; H105 -0.36 10.09 19.62"}, "notes_on_the_results": {"doubts": ["This is one patch of 1.5 nm² of one glass, whose sites differ from each other and from other patches'. It has strained small rings, and hollows about 5 Å deep. Its highest filled level lies at its back."]}, "run_times": ["search for a molecule's low forms with the learned potential OrbMol-v2, 2 runs (7 to 10 atoms): 16 to 21 s each on 8 vCPUs (AMD EPYC).", "search for the step's paths with the learned potential PET-MAD and D3(BJ) (105 atoms): 3,186 s on 16 vCPUs (Intel Xeon).", "r²SCAN+rVV10 relaxation, with the learned potential PET-MAD choosing the steps, 7 runs (95 to 105 atoms): 51 to 130 s each on 16 vCPUs (AMD EPYC, Intel Xeon).", "r²SCAN+rVV10 single point, with a search for lower electronic states, 10 runs (95 to 105 atoms): 45 to 111 s each on 16 vCPUs (AMD EPYC, Intel Xeon).", "r²SCAN+rVV10 relaxation of a molecule in the DFT code, with the learned potential PET-MAD choosing the steps, 3 runs (7 to 10 atoms): 19 to 35 s each on 8 vCPUs (AMD EPYC).", "r²SCAN+rVV10 single point of a molecule in the DFT code, with a search for lower electronic states, 5 runs (7 to 10 atoms): 25 to 54 s each on 8 vCPUs (AMD EPYC).", "r²SCAN+rVV10 search for saddles and their ends in the DFT code, with the learned potential PET-MAD choosing the steps (105 atoms): 3,910 s on 16 vCPUs (Intel Xeon).", "rev-vdW-DF2 single point of a molecule in the DFT code, with a search for lower electronic states, 4 runs (7 to 10 atoms): 18 to 37 s each on 8 vCPUs (AMD EPYC).", "RPBE single point of a molecule in the DFT code, with a search for lower electronic states, 4 runs (7 to 10 atoms): 11 to 24 s each on 8 vCPUs (AMD EPYC).", "HSE06-D3(BJ) single point of a molecule in the DFT code, with a search for lower electronic states, 4 runs (7 to 10 atoms): 32 to 42 s each on 8 vCPUs (AMD EPYC).", "ωB97M-V single point of a molecule in the DFT code, with a search for lower electronic states, 2 runs (7 to 10 atoms): 50 to 94 s each on 8 vCPUs (AMD EPYC).", "rev-vdW-DF2 single point, with a search for lower electronic states, 3 runs (95 to 98 atoms): 32 to 59 s each on 16 vCPUs (AMD EPYC).", "RPBE single point, with a search for lower electronic states, 3 runs (95 to 98 atoms): 28 to 36 s each on 16 vCPUs (AMD EPYC).", "HSE06-D3(BJ) single point, with a search for lower electronic states, 3 runs (95 to 98 atoms): 12 to 13 s each on one H200.", "ωB97M-V single point, with a search for lower electronic states, 3 runs (95 to 98 atoms): 22 to 24 s each on one H200.", "rev-vdW-DF2 single points on 4 structures in the DFT code, with a search for lower electronic states (105 atoms): 220 s on 16 vCPUs (AMD EPYC).", "RPBE single points on 4 structures in the DFT code, with a search for lower electronic states (105 atoms): 153 s on 16 vCPUs (Intel Xeon).", "HSE06-D3(BJ) single points on 4 structures in the DFT code, with a search for lower electronic states (105 atoms): 51 s on one H200.", "ωB97M-V single points on 4 structures in the DFT code, with a search for lower electronic states (105 atoms): 97 s on one H200.", "r²SCAN+rVV10 force constants by finite differences in the DFT code, 5 runs (95 to 105 atoms): 213 to 969 s each on 16 vCPUs (AMD EPYC, Intel Xeon).", "r²SCAN+rVV10 force constants by finite differences in the DFT code, 2 runs (7 to 10 atoms): 228 to 241 s each on 8 vCPUs (AMD EPYC).", "search for bound states with the learned potential PET-MAD and D3(BJ) (105 atoms): 352 s on 16 vCPUs (AMD EPYC).", "search for low forms with the learned potential PET-MAD and D3(BJ) (98 atoms): 1,022 s on 16 vCPUs (AMD EPYC).", "r²SCAN+rVV10 relaxation of a molecule in the DFT code, with the learned potential OrbMol-v2 choosing the steps, 2 runs (7 to 10 atoms): 19 to 20 s each on 16 vCPUs (AMD EPYC).", "a run of the DFT code that needed more memory, 2 runs (7 to 10 atoms): 33 to 47 s each on 8 vCPUs (AMD EPYC).", "ωB97M-V single point of a molecule in the DFT code, with a search for lower electronic states, 2 runs (7 to 10 atoms): 16 to 17 s each on one H200.", "single points of a molecule or a capped cluster in HSE06-D3(BJ), ωB97M-V, r²SCAN+rVV10, in a triple-zeta basis, in the DFT code, 7 runs (7 to 21 atoms): 8 to 113 s each on 8 vCPUs (Intel Xeon).", "CCSD(T) of a molecule or a capped cluster in a triple-zeta basis, with MP2 in a quadruple-zeta one, in the DFT code, 2 runs (11 to 14 atoms): 23 to 65 s each on 16 vCPUs (AMD EPYC, Intel Xeon).", "CCSD(T) of a molecule or a capped cluster in a triple-zeta basis, with MP2 in a quadruple-zeta one, in the DFT code, 2 runs (7 to 10 atoms): 22 to 43 s each on 8 vCPUs (Intel Xeon).", "CCSD(T) of a molecule or a capped cluster in a triple-zeta basis, with MP2 in a quadruple-zeta one, in the DFT code, 3 runs (21 atoms): 127 to 194 s each on 32 vCPUs (Intel Xeon)."]}